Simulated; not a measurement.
{"what": "Modifying a surface, as before an etch: N replaced by 3 Cl, on bare β-Mo₂N(001)", "coverage": "1 exchange in the cell, which is 0.7 per nm², or 1/8 for each (1×1) cell of the unreconstructed face", "series": "The coverage changes, through 1, 4 and 8 in the cell.", "method": "Plane-wave PAW DFT in our DFT code, with a smooth cutoff centred on 570 eV, a Γ-centred 3×3 mesh, a dipole correction, and Gaussian smearing of 0.2 eV, extrapolated to zero. Slabs and gases were relaxed in r²SCAN+rVV10. RPBE and rev-vdW-DF2 are single points on the r²SCAN+rVV10 structures and lattice, and of those only rev-vdW-DF2 has dispersion. The cell keeps the untreated lattice, so a modified layer can be strained. Energies have no zero-point, thermal or spin–orbit terms, and none is a barrier. Each slab's energy had a search for lower electronic states, spin-polarised ones included. Each gas is the lowest of a few shapes, in each functional's own lowest spin, which needn't be the measured ground state.", "starting_surface": "Mo₆₄N₃₂, over 144.3 Å². The slab was cut from the bulk crystal, with 4 atomic layers. The lowest 2 are held at the bulk's places. The best arrangements from annealing with the learned potential PET-MAD-S were at most 0.01 eV lower in DFT. In r²SCAN+rVV10 this slab is slightly lower with weak magnetic moments, which may be an artefact of the functional.", "search": "Basin hopping with short anneals, on the learned potentials PET-MAD-XS and PET-MAD-S (1.6), which have no spin, tried 5,559 structures, with the added atoms on the surface, in its bonds and beneath it. The surface's own atoms could move, but none was added or lost beyond the exchange, which fixes only the net composition. A structure didn't count if a molecule had come off, if two like added atoms had bonded, if one lay among the held atoms, or if it stood over 6 Å above the starting top. DFT calculated 8 of them and relaxed 8, with PET-MAD-S choosing the optimiser's steps. 8 others went uncalculated, for want of time. The lowest in this cell needn't be the real surface's form, nor one that it can reach.", "known_errors": "This surface's values haven't been checked against measurements. On elemental metals, r²SCAN+rVV10 overbound 14 measured adatoms by a mean 12% of their bonds (0.41 eV), and RPBE erred by 5%. Against nine measured enthalpies of reactions among main-group gases, the bare electronic energies were off by a mean 2% (0.16 eV) in r²SCAN+rVV10, 8% in RPBE, 5% in rev-vdW-DF2 and 2% in HSE06. Against four of tungsten's fluorides, which also lack spin–orbit coupling, r²SCAN+rVV10 overbound by a mean 7% (0.9 eV). Removal energies haven't been checked against measurements, and aren't etch rates. They can jump by several eV between coverages, with how well the hole heals. Of about 1,600 whose remaining atoms another calculation also reached, a fifth were over 10% lower with the rest in its lowest known form. RPBE's removal energies can be far below the others'. In one test each on Si, TiN and HfO₂, relaxing the slabs in RPBE at its own volume raised them by 1, 5 and 19% (up to 0.65 eV), which closed under a fifth of that difference. A second search, twice as hard and from another seed, ended over 0.05 eV a cell above or below the first in 3 of 78 plain overlayers, and in 33 of 76 rebuilt layers. Those 33 differed by a median 3% of the mean reaction energy (0.04 eV), and four by over 10%. On the same structures and one k-point, VASP differed from our DFT code by a mean 0.7% in both 173 reaction energies (0.01 eV) and 100 removal energies (0.03 eV).", "doubts": ["Some of these results are doubtful; see the notes after them."], "lowest_structure_in_r²SCAN+rVV10": "The added atoms lie on the surface, and break none of its back bonds.", "reaction_energies_eV (negative is downhill)": [{"reaction": "N(surface) + 3 HCl(g) → 3 Cl(surface) + NH₃(g)", "mean_from_the_starting_surface": {"r²SCAN+rVV10": -6.07, "RPBE": -4.27, "rev-vdW-DF2": -5.24}, "methods_on_its_sign": "they agree"}, {"reaction": "N(surface) + 3/2 Cl₂(g) → 3 Cl(surface) + 1/2 N₂(g)", "mean_from_the_starting_surface": {"r²SCAN+rVV10": -7.96, "RPBE": -6.18, "rev-vdW-DF2": -6.98}, "methods_on_its_sign": "they agree"}], "taking_off_an_atom": {"about": "The energy to take one atom of the surface into the gas, alone or with ligands from within 5 Å. PET-MAD-S ranked up to 12 unlike atoms that have enough within that reach, mostly with only their own and the nearest others, and DFT relaxed what the easiest of those left behind. That had no further search, so each value is an upper bound on its reaction's energy in this cell. A lone atom was taken from a modified site. Bonds and moves are net changes, since a like atom can drop into the hole. Only these products were tried.", "from_this_surface": [{"leaves_as": "Mo(g)", "its_unpaired_electrons_in_r²SCAN+rVV10": 6, "energy_eV": {"r²SCAN+rVV10": 6.58, "RPBE": 6.06, "rev-vdW-DF2": 7.45}, "methods_on_the_sign": "they agree", "bonds_cut": {"Mo–N": 3, "Mo–Cl": 1}, "net_bonds_gained_by_the_rest": {"Mo–Cl": 1}, "atoms_tried": 6, "largest_move_of_the_rest_Å": 0.84, "doubts": ["Some of these results are doubtful; see the notes after them."], "notes_on_the_results": {"doubts": ["It's magnetic in r²SCAN+rVV10 (8.0 μB over all atoms) but hardly or not at all in RPBE, so that may be r²SCAN's known excess of magnetism."]}}], "from_the_starting_surface": [{"leaves_as": "Mo(g)", "its_unpaired_electrons_in_r²SCAN+rVV10": 6, "energy_eV": {"r²SCAN+rVV10": 6.78, "RPBE": 6.46, "rev-vdW-DF2": 7.76}, "methods_on_the_sign": "they agree", "bonds_cut": {"Mo–N": 3}, "atoms_tried": 3, "largest_move_of_the_rest_Å": 0.22, "doubts": ["Some of these results are doubtful; see the notes after them."], "notes_on_the_results": {"doubts": ["It's magnetic in r²SCAN+rVV10 (8.7 μB over all atoms) but hardly or not at all in RPBE, so that may be r²SCAN's known excess of magnetism.", "In r²SCAN+rVV10 the program warned of: unconfirmed state.", "In RPBE the program warned of: unconfirmed state.", "In rev-vdW-DF2 the program warned of: unconfirmed state."]}}]}, "the_modified_layer": {"about": "All in r²SCAN+rVV10, as means over each group. For the surface's own atoms, two numbers are the values before and after the modification. Bonds are judged by distance. A back bond joins two of the starting surface's atoms, other than H and terminal groups, and counts as broken once it's 25% longer or another atom has gone into it. ICOHP (more negative for a stronger covalent bond, and not a bond energy) and the bond order ICOBI come from our DFT code's own, still provisional projection, and compare only between bonds of the same elements. Bader's charges are left out where their basins are in doubt. Löwdin's depend on the projection, and show only trends.", "added_atoms": [{"atoms": "2 Cl, bonded to 2 Mo", "height_over_those_Å": 1.98, "Bader_charge_e": -0.64, "Löwdin_charge_e": -0.36, "Cl–Mo": {"length_Å": 2.574, "range_Å": [2.54, 2.61], "ICOHP_eV": -2.14, "ICOBI": 0.33}}, {"atoms": "1 Cl, bonded to 3 Mo", "height_over_those_Å": 1.87, "Bader_charge_e": -0.64, "Löwdin_charge_e": -0.34, "Cl–Mo": {"length_Å": 2.709, "range_Å": [2.55, 2.94], "ICOHP_eV": -1.62, "ICOBI": 0.26}}], "lowest_and_highest_added_atom_over_the_starting_top_Å": [1.57, 1.69], "mean_distance_to_the_nearest_like_added_atom_Å": {"Cl": 4.06}, "the_surface's_atoms": [{"atoms": "5 Mo, bonded to 1 Cl of the added atoms", "rise_Å": -0.01, "Bader_charge_e": [0.75, 0.9], "change_of_Löwdin_charge_e": 0.06, "back_bonds_an_atom": {"before": 3.6, "kept": 3.6}, "kept_back_bonds": {"to": "Mo, N", "length_Å": [2.316, 2.34], "ICOHP_eV": [-3.26, -3.09], "ICOBI": [0.593, 0.554]}}, {"atoms": "1 Mo, bonded to 2 Cl of the added atoms", "rise_Å": 0.08, "Bader_charge_e": [0.94, 1.14], "change_of_Löwdin_charge_e": 0.09, "back_bonds_an_atom": {"before": 3.0, "kept": 3.0}, "kept_back_bonds": {"to": "N", "length_Å": [2.092, 2.163], "ICOHP_eV": [-4.02, -3.48], "ICOBI": [0.603, 0.509]}}], "broken_back_bonds_in_the_cell": 0, "the_cell's_net_and_summed_absolute_moments_μB": {"before": [2.09, 7.2], "after": [0.15, 7.8], "note": "7.4 of that last sum lies on the held atoms at the slab's back, and not in the modified layer."}}, "levels_eV": {"work_function_before_and_after": {"r²SCAN+rVV10": [3.79, 4.29], "RPBE": [3.61, 4.1], "rev-vdW-DF2": [4.12, 4.52]}, "its_change": {"r²SCAN+rVV10": 0.5, "RPBE": 0.49, "rev-vdW-DF2": 0.4}}, "other_structures": {"others_that_r²SCAN+rVV10_relaxed_to_within_0.01_to_0.2_eV_a_cell": 5, "some_with_other_sites_or_bonds (which needn't be the next lowest)": [{"r²SCAN+rVV10_energy_above_this_one_eV_a_cell": 0.89, "added_atoms": "3 Cl bonded to 2 Mo. Broken bonds of the surface's own: 3. New ones: 3."}]}, "structure": {"about": "Relaxed in r²SCAN+rVV10, in Cartesian Å, and without its 48 deepest atoms.", "cell": [[12.014, 0.0, 0.0], [0.0, 12.014, 0.0], [0.0, 0.0, 26.0]], "added": ["Cl 6.05 9.67 10.05", "Cl 0.09 9.63 9.95", "Cl 3.21 0.45 9.94"], "others": ["N 9.04 3.05 8.39", "N 6.14 0.16 8.35", "N 6.03 6.05 8.35", "N 3.06 3.15 8.34", "N 9.02 8.98 8.32", "N 0.02 6.02 8.17", "Mo 4.69 10.66 8.14", "N 0.01 0.07 8.13", "N 3.01 9.01 8.10", "Mo 1.70 1.55 8.08", "Mo 7.61 1.55 8.07", "Mo 10.57 10.41 8.06", "Mo 10.52 4.45 8.05", "Mo 7.50 7.51 8.04", "Mo 4.55 4.58 8.04", "Mo 7.46 10.45 8.00", "Mo 4.46 1.49 7.97", "Mo 7.49 4.50 7.95", "Mo 10.53 1.48 7.94", "Mo 1.49 4.51 7.88", "Mo 10.54 7.49 7.88", "Mo 1.51 7.52 7.88", "Mo 1.42 10.42 7.87", "Mo 4.47 7.53 7.86", "Mo 9.01 6.01 6.29", "Mo 9.04 0.02 6.29", "Mo 6.05 3.03 6.29", "Mo 0.00 2.98 6.28", "Mo 6.03 9.03 6.28", "Mo 2.96 6.06 6.25", "Mo 3.04 0.01 6.25", "Mo 0.07 8.95 6.24", "Mo 5.99 12.00 6.22", "Mo 9.02 9.07 6.19", "Mo 9.02 3.03 6.19", "Mo 3.01 2.96 6.18", "Mo 6.03 5.98 6.16", "N 4.47 10.48 6.13", "N 7.50 1.49 6.09", "N 4.49 4.50 6.07", "N 10.53 4.53 6.07", "N 1.48 1.49 6.07", "N 7.52 7.51 6.07", "Mo 11.99 0.01 6.05", "N 10.52 10.51 6.05", "Mo 0.01 6.01 6.03", "Mo 2.98 8.99 6.00"]}, "notes_on_the_results": {"doubts": ["It's magnetic in r²SCAN+rVV10 (7.8 μB over all atoms) but hardly or not at all in RPBE, so that may be r²SCAN's known excess of magnetism.", "Of the starting surface: It's magnetic in r²SCAN+rVV10 (7.2 μB over all atoms) but hardly or not at all in RPBE, so that may be r²SCAN's known excess of magnetism."]}, "run_times": ["r²SCAN+rVV10 relaxation of the starting surface in our DFT code, with other functionals' single points (96 atoms): 3,302 s on 32 vCPUs (AMD EPYC).", "r²SCAN+rVV10 relaxations of a gas in our DFT code, with other functionals' single points, 5 runs (1 to 4 atoms): 56 to 924 s each on 8 vCPUs (AMD EPYC).", "r²SCAN+rVV10 relaxations with the treatment undone, in our DFT code (96 atoms): 7,350 s on 32 vCPUs (AMD EPYC 9755).", "r²SCAN+rVV10 relaxations of the surfaces that products leave behind, in our DFT code, with other functionals' single points, 2 runs (95 to 97 atoms): 9,919 to 12,346 s each on 32 vCPUs (AMD EPYC, AMD EPYC 9755).", "basin hopping on the learned potentials PET-MAD-XS and PET-MAD-S (1.6), 2 runs (98 atoms): 1,096 to 1,105 s each on 16 vCPUs (AMD EPYC).", "r²SCAN+rVV10 relaxations of a coverage's candidates in our DFT code, with other functionals' single points, 2 runs (98 atoms): 5,541 to 20,763 s each on 32 vCPUs (AMD EPYC)."]}